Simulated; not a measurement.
{"formula": "CdSiP2", "space_group": "I-42d", "property": "the thermal expansion, the Grüneisen parameter, and the volume and bulk modulus when warm", "method": {"name": "quasi-harmonic phonons, starting from the crystal as relaxed in r²SCAN", "program": "The DFT code; the learned potential PET-OMAD; the learned potential PET-MAD; the learned potential PET-OMat", "settings": {"functional": "r2SCAN", "axes": false}, "run_in": "r²SCAN", "by_quantity": ["bulk modulus: r²SCAN, Reuss's bound at 300 K", "Grüneisen parameter: r²SCAN, quasi-harmonic to first order, at 300 K", "heat capacity: r²SCAN, quasi-harmonic to first order, at constant pressure, with the electrons' part, if any, at 300 K", "linear thermal expansion: r²SCAN, quasi-harmonic to first order, at 300 K; a mean over directions", "mean linear thermal expansion: r²SCAN, quasi-harmonic to first order; a mean over directions"], "in_general": "Phonons at a few wavevectors are calculated with the crystal pulled and pushed, after relaxing it in the chosen functional. Grüneisen's relation gives the expansion, at the volume of 0 K. Further anharmonicity and magnetic disorder are left out. For 50 simple crystals at 300 K, PBEsol and r²SCAN were typically 5–10% off measurement, and one time in ten a quarter off (Adachi, 2009; Corruccini and Gniewek, 1961; others). The DFT code gives the forces and stresses. Our own scripts take the compliance and the phonons by finite differences, and sum over the modes. Learned potentials, on structures that they relaxed, usually guide the choice of wavevectors and swelling.", "caveats": ["Learned potentials only chose its wavevectors and screened its stability.", "This first-order formula was chosen here over the full quasi-harmonic one because it matched measured expansions better, and this crystal may have been among those compared."]}, "caution": "Some of these results are doubtful; see the notes after them.", "values": {"mean_linear_thermal_expansion_at_300_K_by_r²SCAN_in_10⁻⁶/K": 5.1, "mean_linear_thermal_expansion_from_300_to_1000_K_by_r²SCAN_in_10⁻⁶/K": 6.0, "mean_Grüneisen_parameter_at_300_K_by_r²SCAN": 0.75, "thermal_pressure_coefficient_at_300_K_by_r²SCAN_in_MPa/K": 1.24, "Reuss_bulk_modulus_at_300_K_by_r²SCAN_in_GPa": "80.8 (and 83.1 at 0 K without vibrations)", "heat_capacity_at_constant_pressure_at_300_K_by_r²SCAN_in_J/(K·mol_of_atoms)": 21.4, "volume_at_300_K_with_vibrations_by_r²SCAN_in_Å³_per_atom": "21.39 (and 21.24 without them)", "mean_linear_thermal_expansion_at_300_K_in_the_full_quasi-harmonic_approximation_by_r²SCAN_in_10⁻⁶/K": 5.2, "share_of_the_positive_part_of_the_expansion_at_300_K_that_modes_with_a_negative_Grüneisen_parameter_cancel_by_r²SCAN_in_%": 5}, "structure": {"cell": {"a": 5.696, "c": 10.476}, "sites": [["Cd", "4a", 0, 0, 0], ["Si", "4b", 0, 0, 0.5], ["P", "8d", 0.2963, 0.25, 0.125]], "relaxed_in": "r²SCAN", "starting_structure": "a calculated one from the Open Quantum Materials Database"}, "notes_on_the_results": {"notes": ["Thermal expansion, quasi-harmonic to first order, in the DFT code with r²SCAN. The phonons are frozen waves at 3 special wavevectors, in supercells of up to 32 atoms, with the crystal pulled and pushed by up to 0.8%. The wavevectors were chosen by the learned potentials PET-OMAD and PET-MAD, which give 1.4 and 5.2 × 10⁻⁶/K for the mean coefficient, on structures that the potentials relaxed and DFT didn't. In our tests such a set typically missed a denser one's mean coefficient by 1%, and one time in ten by 4%.", "At 300 K the mean linear coefficient is 5.1 × 10⁻⁶/K. The mean coefficient is 1.4 at 100 K, 3.9 at 200 K, 5.6 at 400 K, 5.9 at 500 K, 6.2 at 700 K, 6.3 at 1000 K and 6.4 at 1300 K, and averages 6.0 from 300 to 1000 K. The modes and the stiffness are kept as at 0 K, so a real crystal's coefficient usually rises further when hot.", "At 300 K the coefficient is the mean Grüneisen parameter, 0.75, times the heat capacity, 1.66 J/(K cm³), over three times the bulk modulus, 81.5 GPa by Reuss's bound, all at the volume that zero-point motion gives at 0 K. The first two multiply to the thermal pressure coefficient, by which the pressure rises at fixed volume: 1.24 MPa/K. The full quasi-harmonic approximation, which lets the crystal soften as it swells and here, as a simplification, takes each frequency as a straight line in the strain, gives 5.2 × 10⁻⁶/K, and in insulators tends to overshoot.", "The lowest third of the modes, at 92 cm⁻¹ on average and with 65% of their kinetic energy on Cd, have a Grüneisen parameter of 0.12, and add 0.3 × 10⁻⁶/K to the mean coefficient. For the middle third (258 cm⁻¹, 72% on P) those are 0.99 and 2.3, and for the highest (438 cm⁻¹, 57% on P) 1.34 and 2.5. In our test, a finer set of wavevectors typically moved such a parameter by under 0.1, but by up to 0.4, and a frequency by up to 6%. Modes with a negative Grüneisen parameter cancel 5% of what the rest adds.", "Zero-point motion changes the static crystal's volume by +0.49%, and warming to 300 K by a further +0.23%, which makes 21.39 Å³ per atom. That takes the bulk modulus from the static crystal's 83.1 GPa to 80.8. The heat capacity at 300 K is 21.3 J/(K·mol of atoms) at constant volume, and 21.4 at constant pressure.", "The calculated modes' frequencies follow, in cm⁻¹ at the volume of 0 K, with each one's Grüneisen parameter under an even pressure in brackets. At q = (0, 0, 1/2), which stands for 25.0% of the zone: 2 × 51 (0.01), 65 (0.79), 2 × 69 (−0.66), 83 (0.32), 134 (0.43), 2 × 153 (0.36), 2 × 248 (0.92), 2 × 275 (1.34), 283 (0.71), 294 (0.96), 300 (0.95), 335 (1.16), 372 (1.29), 454 (1.37), 2 × 456 (1.35), 2 × 474 (1.38), 493 (1.38). At q = (1/2, 0, 0), which stands for 50.0% of the zone: 59 (−0.26), 68 (−0.28), 68 (0.11), 81 (0.31), 94 (0.81), 104 (0.75), 143 (0.00), 160 (0.46), 178 (1.03), 218 (0.88), 243 (0.97), 257 (1.15), 259 (0.87), 289 (0.98), 304 (1.06), 305 (0.88), 338 (1.23), 366 (1.25), 438 (1.36), 452 (1.48), 462 (1.31), 470 (1.53), 482 (1.42), 494 (1.22). At q = (1/2, 1/2, 1/2), which stands for 25.0% of the zone: 2 × 61 (−0.28), 2 × 71 (0.01), 2 × 80 (0.03), 2 × 151 (−0.04), 2 × 209 (0.99), 2 × 257 (1.17), 2 × 278 (1.18), 2 × 298 (0.85), 2 × 359 (1.19), 2 × 451 (1.33), 2 × 470 (1.39), 2 × 477 (1.43). Here q is in the reciprocal axes of the conventional cell.", "In DFT the crystal is stable at the wavevectors that were calculated, near the volume that zero-point motion gives it, and hasn't been tested elsewhere. It is stable throughout the zone in the learned potentials PET-OMAD, PET-MAD and PET-OMat, on structures that the potentials relaxed and DFT didn't. Left out are defects, melting and other changes of phase, and any anharmonicity beyond the modes' shift with strain."], "on_the_method": {"caveats": ["The wavevectors were chosen by the learned potentials PET-OMAD and PET-MAD, which give 1.4 and 5.2 × 10⁻⁶/K for the mean coefficient, on structures that the potentials relaxed and DFT didn't. In our tests such a set typically missed a denser one's mean coefficient by 1%, and one time in ten by 4%.", "For the middle third (258 cm⁻¹, 72% on P) those are 0.99 and 2.3, and for the highest (438 cm⁻¹, 57% on P) 1.34 and 2.5. In our test, a finer set of wavevectors typically moved such a parameter by under 0.1, but by up to 0.4, and a frequency by up to 6%."]}}, "run_times": {"this_calculation": ["The learned potential PET-OMAD, relaxation, and quasi-harmonic phonons in supercells (8-atom unit cell): 53 s on 4 vCPUs (AMD EPYC).", "The learned potential PET-MAD, relaxation, and quasi-harmonic phonons in supercells (8-atom unit cell): 70 s on 4 vCPUs (AMD EPYC).", "The learned potential PET-OMat, relaxation, and quasi-harmonic phonons in supercells (8-atom unit cell): 54 s on 4 vCPUs (AMD EPYC).", "r²SCAN single point, 10 runs (8 atoms, 147 k-points): 11 to 21 s each on 4 vCPUs (Intel Xeon), summing to 2.9 min.", "r²SCAN single point, 28 runs (32 atoms): from 20 s to 59 s (both of those: 32 k-points) on 16 vCPUs, summing to 14 min.", "Together these used 4.1 vCPU-hours."]}}